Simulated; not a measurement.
{"formula": "Sr3TaAs4", "space_group": "Pnma", "property": "Bader charges", "method": {"name": "r²SCAN+rVV10, with Bader's analysis of the density", "program": "our DFT code", "known_error": "In our tests on over 100 crystals, our DFT code's and VASP's mean charges of an element differed by 0.01 e in the median, and by about 0.3 e at most, in perchlorates, where our DFT code's match a calculation with all the electrons."}, "notes": ["Sites are numbered by element in the order of the structure's list, and are given only where an element's atoms differ by 0.05 e or more.", "A Bader charge is not an oxidation state: in a salt it's usually smaller, and in an alloy it also counts how the atoms share the space.", "Our own script averages the atoms' charges, and gives any maximum of the density on a bond between two like atoms of a non-metal or metalloid to those atoms.", "Electrons between the atoms, as in an electride, count as an atom's unless the density has a maximum there.", "The values leave out spin–orbit coupling."], "caution": "The crystal's structure or ground state is in some doubt; see the notes after the results.", "structure": {"cell": {"a": 8.817, "b": 10.563, "c": 9.604}, "sites": [["Sr", "4c", 0.1351, 0.25, 0.0802], ["Sr", "8d", 0.0576, 0.5501, 0.3058], ["Ta", "4c", 0.236, 0.25, 0.522], ["As", "4c", 0.1864, 0.25, 0.7676], ["As", "4c", 0.4907, 0.25, 0.0985], ["As", "8d", 0.1444, 0.5407, 0.9791]], "relaxed_in": "r²SCAN+rVV10", "starting_structure": "a calculated one from the Alexandria database"}, "values": {"mean_charges_e": {"Sr": 1.43, "Ta": 1.27, "As": -1.39}, "charges_of_unlike_sites_e": {"As1": -1.46, "As2": -1.59, "As3": -1.25}, "mean_basin_volumes_Å3": {"Sr": 20.4, "Ta": 18.4, "As": 36.0}}, "ground_state": {"method": "r²SCAN+rVV10", "program": "our DFT code", "energy_above_hull_meV_per_atom": 67, "magnetic_order": "none"}, "notes_on_the_results": {"notes": ["The remaining notes are on the crystal's structure and ground state.", "The ground state's bands, in r²SCAN+rVV10, touch or overlap only slightly, and that functional can close a real gap."]}, "run_times": {"this_property": ["Our DFT code, r²SCAN+rVV10 single point with Bader charges (32 atoms, 120 k-points): 66 s on 16 vCPUs (Intel Xeon)."]}}